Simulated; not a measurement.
{"formula": "AgHg2AlTe4", "space_group": "I-42m", "property": "point defect", "of": {"defect": "Ce on Hg's site"}, "method": {"name": "r²SCAN+rVV10 supercell at one k-point, searched from several starting structures in PBEsol, corrected for its size, and set against HSE06's band edges", "program": "VASP 6.6.1, with our DFT code for the band edges and the permittivity, and pydefect 0.10.1 for the correction", "known_error": "Levels of a 4f shell weren't checked against measurement, but in r²SCAN Eu's lay 1.1 and 2.9 eV nearer the valence band, in two crystals, than an empirical model of spectra puts them; formation energies were 0.5 eV off for Schottky and Frenkel pairs, nearly all in halides, and a like calculation of neutral oxygen vacancies was 0.8 eV off."}, "notes": ["Charges from +2 to 0 were calculated, in a supercell of 48 atoms whose images lie 11.9 Å apart. There, at one mean-value k-point, away from Γ, VASP relaxed eleven defect structures with PBEsol, and then, with r²SCAN+rVV10, the best at each charge that the defect held. A relaxation stops, often at its first step in the second functional, once it is predicted to gain under 4 meV more in the first or 8 meV in the second, and that gain is counted. One that runs out of steps may have up to 50 meV left. The size correction (after Kumagai and Oba) uses a static permittivity of 14.5 to 18.3 by axis.", "Only the nearest neighbours are listed, so longer bonds may be left out.", "The remaining notes are on the crystal's structure and ground state.", "The ground state's two gaps alone don't show whether spin–orbit coupling has inverted the bands.", "r²SCAN+rVV10 puts Cu's and Ag's filled d levels too high, so such a compound's gap is typically 0.6 to 1.1 eV too narrow, and can close.", "With spin–orbit coupling a gap in r²SCAN+rVV10 is usually too narrow, unless the bands are inverted, so it needn't be nearer the real one than the gap without."], "caution": "Some of these results are doubtful; see the notes after them.", "values": {"stable_charges": null, "transition_levels": null, "formation_energy_with_fermi_level_at_valence_band_top_eV": null, "formation_energy_with_fermi_level_in_mid_gap_eV": null}, "structure": {"cell": {"a": 6.433, "c": 12.531}, "sites": [["Ag", "2a", 0, 0, 0], ["Hg", "4d", 0, 0.5, 0.25], ["Al", "2b", 0, 0, 0.5], ["Te", "8i", 0.2401, 0.2401, 0.3834]], "relaxed_in": "r²SCAN+rVV10", "starting_structure": "a calculated one from the Alexandria database"}, "ground_state": {"method": "r²SCAN+rVV10", "program": "our DFT code", "energy_above_hull_meV_per_atom": 2, "magnetic_order": "none"}, "notes_on_the_results": {"notes": ["The band edges are HSE06's, by our DFT code, 1.0 eV apart. Aligned by the mean electrostatic potential, HSE06's valence-band top lies 0.25 eV below r²SCAN+rVV10's, and its conduction-band bottom 0.19 eV above r²SCAN+rVV10's, whose gap is 0.53 eV with the supercell's settings. These values leave out spin–orbit coupling, which narrows the ground state's gap by 0.21 eV. Unless it is said below, a deep level stays put while those edges move, so its depth changes by that edge's shift.", "The defect's levels aren't settled, since at a charge of +1 and 0 a run didn't finish or didn't settle.", "The study goes on without counting those runs of the defect, so none of the numbers below is settled. As the Fermi level rises through the gap, the defect's charge goes from +1 to 0. (+1/0) isn't settled: at a charge of 0, a state that holds its electron may be missing. It isn't known whether the defect can turn negative.", "At a charge of +1, with one unpaired electron and 96% of the atoms' spin on one Ce, it has 4 Te at 3.04 Å, where Hg had 4 Te at 2.82 Å.", "Formation energy, not settled: 1.57 eV with the Fermi level in mid-gap (1.09 eV at the valence-band top and 2.05 eV or less at the conduction-band bottom), under the conditions of growth that favour the defect most, with chemical potentials, counted from the elements at 0 K, of −3.95 eV for Ce and −0.01 eV for Hg, in equilibrium with solid HgTe from the Materials Project, solid AgAlTe₂ from the Materials Project, solid Ag₃Hg from the Materials Project, solid Ce₁₀Te₁₉ from the Materials Project and solid HgAl₂Te₄ from the Materials Project. These energies put the crystal 2 meV per atom above its competing phases of other formulas, which is within the functional's error, so it is taken as level with them, which narrows the chemical potentials' range or fixes them.", "At a charge of +1 and 0 at least one starting structure didn't settle, or rearranged the whole cell, and is left out. Where Ce has a partly filled d or f shell, its levels are less sure, since r²SCAN misplaces such a shell. Spin–orbit coupling is left out, though it is strong in the f shell of Ce.", "These further numbers aren't settled. By r²SCAN+rVV10's own states, at +2, +1 and 0, (+1/0) lies 0.81 eV inside the conduction band. A carrier in a wide orbital is counted from its band edge there, and moves with it from r²SCAN to HSE06. The energy of so spread an electron depends on the cell. At its one k-point, the perfect crystal's lowest empty level lies 0.98 eV above the conduction-band bottom."]}, "run_times": {"this_property": ["Our DFT code, r²SCAN single point, 2 runs (8 atoms): 5 s (32 k-points) and 15 s (147 k-points) on 4 vCPUs (AMD EPYC).", "Our DFT code, r²SCAN single point with band energies, 3 runs (8 atoms): from 11 s (75 k-points, bands at 4 k-points) to 24 s (5×5×5 k-mesh, bands at 61 k-points) on 4 vCPUs (AMD EPYC), summing to 50 s.", "Our DFT code, HSE06 single point with band energies (8 atoms, 75 k-points, bands at 2 k-points): 68 s on 16 vCPUs (AMD EPYC).", "Our DFT code, HSE06 single point (8 atoms, 75 k-points): 53 s on 16 vCPUs (AMD EPYC).", "Our DFT code, r²SCAN DFPT Γ-point phonons, permittivity and Born charges with their ground state (8 atoms, 147 k-points, further k-points of its own for the field's response): 84 s on 16 vCPUs (AMD EPYC).", "pydefect, finite-size charge corrections, 6 runs: 2 s each on 4 vCPUs (AMD EPYC), summing to 12 s.", "Its runs, timed or not, include those on the perfect crystal, and any on an element, but not those behind its hull of competing phases."]}}